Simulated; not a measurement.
{"formula": "Rb2Cu2TiS4", "space_group": "P4_2/mcm", "property": "relaxed structure and ground state", "method": {"name": "RPBE", "program": "dft", "in_general": "The crystal is relaxed with density functional theory in a plane-wave PAW code, using RPBE, a GGA functional, with spin. DFT starts from a learned potential's guess (PET-MAD or PET-OMat) where that lies near the starting structure, and from the starting structure too where the guess goes far. A few collinear magnetic orders are tried wherever a moment survives, and the relaxation keeps the starting symmetry unless such an order lowers it. All this is at 0 K, for perfectly ordered crystals, without zero-point energy, spin–orbit coupling, a Hubbard U or long-range dispersion forces."}, "structure": {"cell": {"a": 5.753, "c": 13.781}, "sites": [["Rb", "4i", 0.2578, 0.2578, 0], ["Cu", "4e", 0, 0.5, 0.25], ["Ti", "2b", 0, 0, 0.25], ["S", "8o", 0.2346, 0.2346, 0.3431]], "relaxed_in": "RPBE", "starting_structure": "a measured one from the Crystallography Open Database", "before_relaxation": {"space_group": "P4_2/mcm", "cell": {"a": 5.605, "c": 13.154}, "sites": [["Rb", "4i", 0.2631, 0.2631, 0], ["Cu", "4e", 0, 0.5, 0.25], ["Ti", "2b", 0, 0, 0.25], ["S", "8o", 0.2368, 0.2368, 0.348]]}}, "values": {"volume_Å3_per_atom": 25.34, "density_g_per_cm3": 3.45, "formation_energy_eV_per_atom": -1.019, "band_gap_eV": 1.71, "least_direct_gap_eV": 1.9, "magnetic_order": "none"}, "measured": ["Measured at 153 K: a = 5.605 Å and c = 13.154 Å (Huang and Ibers, Inorganic Chemistry, 2001; COD 4319681). The relaxed volume is 10.4% larger. In the measured cell, the relaxed fractional coordinates put every atom within 0.07 Å of its measured place."], "notes_on_the_results": {"notes": ["Relaxed Rb₂Cu₂TiS₄: space group P4_2/mcm, 18 atoms in the primitive cell, 25.34 Å³ per atom, 3.45 g/cm³", "Neighbours: Rb has 8 S (4 at 3.57 and 4 at 3.64 Å) [RbS₈ cube]. Cu has 4 S at 2.41 Å and 2 Ti at 2.88 Å [CuS₄ tetrahedron, angles 101 to 116°]. Ti has 4 S at 2.30 Å and 4 Cu at 2.88 Å [TiS₄ tetrahedron]. S has 1 Ti at 2.30 Å, 2 Cu at 2.41 Å and 4 Rb (2 at 3.57 and 2 at 3.64 Å). The shortest Rb–Rb distance is 3.94 Å.", "Formation energy: −1.019 eV per atom, from bcc Rb (space group Im-3m), fcc Cu (space group Fm-3m), hcp Ti (space group P6_3/mmc) and orthorhombic S₈ (space group Fddd).", "Magnetism: no moments survive from a start with parallel spins.", "Band gap (RPBE): 1.71 eV, indirect, from M to Γ. The least direct gap is 1.90 eV, at X."]}, "run_times": {"this_calculation": ["RPBE single point, 2 runs (18 atoms): 15 s (100 k-points) and 16 s (32 k-points, spin-polarised) on 4 vCPUs (AMD EPYC).", "RPBE relaxation (18 atoms, 32 k-points, 6 steps): 14 s on 4 vCPUs (AMD EPYC).", "RPBE single point with band energies (18 atoms, 18 k-points, bands at 55 k-points): 21 s on 16 vCPUs (AMD EPYC).", "RPBE single point with band energies (18 atoms, 18 k-points, bands at 29 k-points): 14 s on 4 vCPUs (AMD EPYC).", "Together these used 9.5 vCPU-minutes."]}}